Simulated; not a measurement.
{"step": "Sc(acac)3* → Sc(acac)2* + acac*", "covered_by": "CH3*, 10 in the cell, or 4.9 a nm²", "abbreviations": {"acac": "acetylacetonate, C5H7O2"}, "face": "Al₃Sc(111)", "about": "Part of a network of reactions for the thermal atomic layer deposition of Al3Sc on itself. The slab was cut from the crystal at rev-vdW-DF2's lattice (a = 4.094 Å), and is 7.3 Å thick, with its lowest 50% of atoms held and Al and Sc outermost. In rev-vdW-DF2 it had the lowest surface energy of 9 endings of 5 low-index faces that aren't polar, each in its smallest cell, at chemical potentials midway between those of the film's equilibria with its two neighbouring solids. In rev-vdW-DF2's tests of this slab with Cl, CO and an adatom, a finer k-mesh than the energies' moved an energy of adsorption by up to 0.03 eV (2.3%), a wider cell (where the site was the same) by 0.04 eV (2.8%), and more held layers by 0.11 eV (7.6%), where the percentages are of those energies' mean size.", "method": "Plane-wave PAW DFT in our DFT code. rev-vdW-DF2 made the structures and vibrations, from starts that learned potentials proposed, and r²SCAN+rVV10, optB88-vdW and RPBE are single points on those structures. optB88-vdW is close kin to rev-vdW-DF2, so their agreement shows little. RPBE has no dispersion, so it binds large fragments too weakly, to the slab and to each other. A star marks what is adsorbed. Energies are electronic, with no zero-point energy unless they say so. PET-MAD ran with D3 dispersion. The slab is Al84Sc28, with its lowest 56 atoms held, in a cell of 2.03 nm² by 27.5 Å, with a dipole correction. Its k-mesh is 2×2 shifted for structures and 2×2 shifted for energies, which are extrapolated from a Gaussian smearing of 0.2 eV. Each energy had a search for lower electronic states. rev-vdW-DF2's also tested for a magnet, and the other methods have spin only where it found one. In a bond or a structure the slab's atoms are marked (s) and the layer's (l), and z is from the slab's highest atom under the layer alone. Atoms count as bonded within 1.22 times the sum of their covalent radii plus 0.1 Å, and hollows of different stacking aren't told apart. Wavenumbers are with the slab held still, so by the reduced mass the stretch of a bond to one of its atoms is too low, by up to about half where that atom is much the lighter. The layer is held still too, so the stretch of a heavy atom's bond to one of its light atoms can be several times too low. The layer's copies are spectators, and whatever the equation names is added to them. Every structure has that same count, which stay whole on the slab but are arranged anew, and its energy is taken against the layer alone, as its own search arranged it, which needn't be the lowest way. What is added can squeeze the spectators into the rest of a small cell, which can cost more than on a wide face at this coverage. Only a metal atom that is added, bare or in a complex, may bond to spectators, and not if one of its ligands is their like. Any other bond to one counts as another species, and so as another step. Whether such a layer would form, or last at a process's temperature, isn't tested here. Each reactant and product is at its lowest found, in a cell of its own with the whole layer. But Sc(acac)3* was sought by landing the free molecule, so a lower form may lie behind a barrier. A path may pass through such a form, and the values still count from the given one.", "the_layer_alone_in_rev-vdW-DF2": {"copies_by_their_bonds": {"C to 1 Al and 1 Sc": 6, "C to 1 Al and 1 Sc; H to 1 Sc": 4}}, "search": "The learned potential PET-MAD began 64 scans, tried tops in 240 further arrangements of the spectators, and refined the lowest. DFT tried 2 of its lowest paths, and a lower one may exist. Moves between sites, of the spectators too, are taken to be faster than the step.", "known_errors": ["Against 15 barriers of small molecules on Ru, Rh, Ir and NiAl, derived from measurements (three are those of functionals that match molecular beams, one of them RPBE), the mean absolute error was 0.41 eV (46% of the mean size) in rev-vdW-DF2, 0.50 (55%) in r²SCAN+rVV10, 0.35 (39%) in optB88-vdW and 0.16 (18%) in RPBE. On average rev-vdW-DF2 put the 7 from the gas 0.56 eV (77%) too low, the 5 splittings on the surface 0.29 eV (31%) too low and the 3 recombinations 0.28 eV (22%) too high. In rev-vdW-DF2, 29 differences between them of over 0.2 eV (0.87 on average) were 58% off, and 86% had the right sign. So rev-vdW-DF2 missed our pass mark (0.2 eV and 25%, with differences under 50% off and 85% right in sign). RPBE met it. Trends between faces are barely tested. No measured case had a halogen, a precursor or a large ligand, or was on Mo or a silicide.", "In all 26 whole reactions that were checked against tabulated enthalpies (of metal halides, carbonyls and RuO₄), all four methods put the way from the gaseous precursor to the film too far uphill, by a mean 1.6 to 1.9 eV a molecule (47% to 57% of the mean size). Their spread doesn't show this error, and how it's shared among the steps is unknown.", "That check is of clean faces. Among spectators only two values were checked, water's binding among O on Ru and CO's barrier to burning among O on Rh (with 0.44 of a layer, against the measured 0.5), and the mean absolute error was 0.18 eV (20% of the mean size) in rev-vdW-DF2, 0.33 (37%) in r²SCAN+rVV10, 0.18 (21%) in optB88-vdW and 0.27 (30%) in RPBE. These are too few for a pass.", "A lower arrangement may exist. A fragment that is no step's reactant has seldom had such a start.", "Of 161 random states and tops on covered faces, a search twice as long from another seed found one lower by over 0.1 eV for 29 (18%), by 1.12 eV at most, and only a higher one for 25. It found one for 1 of the 2 that had none.", "In 14 random cases with no spin in the narrower cells, VASP's r²SCAN+rVV10 gave the saddles' heights over their two ends within 0.008 eV of this program's on average (1.0% of their mean size), and 0.04 eV at worst."], "outcome": "The top is a saddle that was converged on DFT's forces, with a negative curvature along its mode. DFT relaxations from its two sides gave the structures before and after it. Those could stop at 0.05 eV/Å, so either may be a shelf and no true minimum. It's the highest point of a path of several stages, not all of which DFT followed.", "top_above_the_reactants_eV": {"covered": {"rev-vdW-DF2": 0.99, "r²SCAN+rVV10": 1.12, "optB88-vdW": 0.93, "RPBE": 0.88, "range": "0.24 eV, 24% of their mean size (0.19 eV without RPBE)"}, "clean": {"rev-vdW-DF2": 0.54, "r²SCAN+rVV10": 0.72, "optB88-vdW": 0.58, "RPBE": 0.24}}, "top_above_the_free_molecule_eV": {"covered": {"rev-vdW-DF2": -0.46, "r²SCAN+rVV10": -0.5, "optB88-vdW": -0.88, "RPBE": 3.68, "range": "4.56 eV, 330% of their mean size (0.42 eV without RPBE)", "signs": "differ, but only by RPBE's"}, "clean": {"rev-vdW-DF2": -2.37, "r²SCAN+rVV10": -2.38, "optB88-vdW": -2.57, "RPBE": 0.96}}, "rise_of_the_top_from_the_clean_face_eV": {"rev-vdW-DF2": 1.91, "r²SCAN+rVV10": 1.88, "optB88-vdW": 1.69, "RPBE": 2.72, "range": "1.03 eV, 50% of their mean size (0.22 eV without RPBE)", "signs": "agree"}, "entrance": "PET-MAD pressed the molecule through the layer onto the slab and lifted it off in several ways, and DFT relaxed only the highest point of the lowest one or two, with the height of its centre held and springs that keep its bonds from stretching far, which can raise it. A point whose layer then moved by over 0.8 Å is passed over, so the easiest way in may be lower. It lay 4.3 Å from the slab, and at -0.21 eV against the free molecule in rev-vdW-DF2. So no clear barrier over the gas was seen, but the potential may hide one further in.", "rates": {"about": "By transition-state theory, at kT/h over the highest in free energy of the top and the two sides, with no tunnelling, diffusion or count of equivalent paths. Where two fragments meet, a constant is per site, and is to be multiplied by both coverages. The adsorbate's atoms vibrate harmonically on a rigid slab, with imaginary modes and those under 50 cm⁻¹ raised to that, which understates the entropy of what is loosely bound. They leave out the layer's own vibrations and the entropy of its arrangements. The products apart have no energy here, so no rise to them is counted.", "°C": [200, 300, 400], "forward": {"rev-vdW-DF2_zero_point_change_to_the_top_eV": -0.01, "rev-vdW-DF2_prefactor_over_the_top_at_300_°C_per_s": "1.3e+13", "log10_rate_constant_per_s": {"rev-vdW-DF2": [2.6, 4.5, 5.8], "r²SCAN+rVV10": [1.2, 3.3, 4.8], "optB88-vdW": [3.2, 5.0, 6.2], "RPBE": [3.8, 5.5, 6.6], "range": [2.6, 2.2, 1.8], "range_without_RPBE": [2.0, 1.7, 1.4]}}, "from_the_gas": {"about": "Of an ideal gas that is trapped at every collision, and then either leaves or takes this step, on 15 sites a nm². It assumes a free way to where the path begins, which may be a ready hole in the layer, so the real chance may be orders of magnitude lower.", "collisions_per_site_and_s_at_10_Pa": [4400.0, 4000.0, 3700.0], "log10_chance_per_collision_if_the_way_in_is_free": {"rev-vdW-DF2": [-4.7, -5.6, -6.1], "r²SCAN+rVV10": [-4.3, -5.2, -5.9], "optB88-vdW": [-0.5, -1.9, -3.0], "RPBE": [-48.8, -42.0, -37.1], "range": [48.3, 40.1, 34.1], "range_without_RPBE": [4.2, 3.7, 3.1]}}}, "in_rev-vdW-DF2": {"apart": {"Sc(acac)3*": "C to 1 Sc (×3); O to 1 Al (×2); C to 1 Al and 1 Sc (×2); O to 1 Al and 1 Sc"}, "along_the_path": {"before": {"eV_against_the_top_on_the_structures_mesh": -0.08, "parting_Sc1–O29_Å": 2.2, "bonded": "Sc to 3 Al and 1 Sc; O to 1 Al and 1 Sc (×2); O to 1 Sc (×2); C to 1 Al"}, "top": {"eV_against_the_top_on_the_structures_mesh": 0.0, "parting_Sc1–O29_Å": 2.73, "bonded": "Sc to 3 Al and 1 Sc; O to 1 Al and 1 Sc (×2); O to 1 Sc (×2); C to 1 Al"}, "after": {"eV_against_the_top_on_the_structures_mesh": -0.2, "parting_Sc1–O29_Å": 4.09, "bonded": "Sc to 3 Al and 1 Sc; O to 1 Al and 1 Sc (×2); O to 1 Sc (×2); C to 1 Al"}}, "at_the_top": {"bonds_to_the_slab_Å": {"Sc1–Al(s)": [2.94, 2.96, 3.21], "Sc1–Sc(s)": [3.59], "O21–Al(s)": [2.03], "O21–Sc(s)": [2.27], "O29–Sc(s)": [2.13], "C34–Al(s)": [2.16], "O35–Al(s)": [1.92], "O35–Sc(s)": [2.33], "O43–Sc(s)": [2.17]}, "own_bonds_Å": {"C2–C6": 1.5, "Sc1–O7": 2.08, "C6–O7": 1.28, "C6–C8": 1.4, "C8–C10": 1.4, "C10–C11": 1.5, "Sc1–O15": 2.07, "C10–O15": 1.29, "C16–C20": 1.5, "C20–O21": 1.32, "C20–C22": 1.4, "C22–C24": 1.39, "C24–C25": 1.5, "C24–O29": 1.32, "C30–C34": 1.52, "Sc1–O35": 2.23, "C34–O35": 1.49, "C34–C36": 1.48, "C36–C38": 1.36, "C38–C39": 1.5, "Sc1–O43": 2.11, "C38–O43": 1.37}, "bader_charge_e": -2.35, "bader_charges_e": {"Sc1": 1.84, "C2": 0.01, "C6": 0.76, "O7": -1.18, "C8": -0.06, "C10": 0.75, "C11": 0.01, "O15": -1.19, "C16": 0.01, "C20": 0.64, "O21": -1.34, "C22": -0.04, "C24": 0.65, "C25": 0.01, "O29": -1.25, "C30": 0.02, "C34": -0.12, "O35": -1.32, "C36": -0.09, "C38": 0.46, "C39": 0.03, "O43": -1.24}, "work_function_eV": {"the_layer_alone": 3.73, "with_it": 2.91}, "wavenumbers_cm-1": "90i 47 55 60 71 79 86 93 96 103 107 110 117 132 147 156 157 162 182 192 193 195 202 209 214 226 232 243 253 253 264 268 299 310 327 364 386 393 403 408 410 428 475 481 496 505 521 536 562 579 625 632 647 680 711 764 771 805 880 901 907 922 926 933 976 987 988 995 1000 1000 1005 1005 1007 1009 1010 1046 1143 1148 1160 1169 1244 1265 1288 1303 1335 1340 1341 1342 1345 1346 1359 1372 1403 1404 1412 1418 1418 1420 1423 1425 1426 1427 1436 1447 1504 1510 1515 1595 2891 2905 2917 2931 2938 2947 2953 2965 2975 2987 2996 2999 3004 3023 3032 3032 3045 3048 3053 3077 3110", "to_the_nearest_spectators_Å": ["H18–H(l) 2.05", "H32–H(l) 2.09", "H32–H(l) 2.25"], "structure_Å": "Sc1 0.00 0.00 2.12; C2 2.01 0.25 6.05; H3 2.28 1.32 5.94; H4 1.75 0.05 7.10; H5 2.91 -0.32 5.79; C6 0.90 -0.08 5.10; O7 1.15 0.10 3.86; C8 -0.34 -0.54 5.59; H9 -0.47 -0.64 6.67; C10 -1.43 -0.83 4.75; C11 -2.76 -1.19 5.34; H12 -3.43 -0.31 5.27; H13 -2.69 -1.48 6.40; H14 -3.24 -1.99 4.76; O15 -1.37 -0.75 3.47; C16 -1.99 -4.42 3.60; H17 -1.95 -4.06 4.64; H18 -2.09 -5.51 3.63; H19 -2.91 -4.02 3.13; C20 -0.78 -3.98 2.85; O21 -0.81 -3.95 1.53; C22 0.39 -3.67 3.56; H23 0.42 -3.95 4.61; C24 1.47 -2.95 3.05; C25 2.75 -2.79 3.80; H26 2.72 -3.25 4.80; H27 3.01 -1.72 3.89; H28 3.57 -3.26 3.22; O29 1.42 -2.33 1.89; C30 -3.34 2.06 2.84; H31 -3.75 2.99 3.25; H32 -4.19 1.51 2.39; H33 -2.93 1.46 3.67; C34 -2.27 2.38 1.81; O35 -1.74 1.10 1.25; C36 -1.19 3.16 2.46; H37 -1.56 4.00 3.06; C38 0.15 2.95 2.49; C39 1.10 3.75 3.33; H40 1.90 4.16 2.68; H41 0.60 4.58 3.85; H42 1.59 3.09 4.07; O43 0.75 1.94 1.78; Sc(s) 1.86 2.16 -0.06; Al(s) 1.29 -0.54 -0.47; Al(s) -1.27 -1.48 -0.44; Al(s) -0.82 1.29 -0.42; Sc(s) 0.82 -3.31 0.09; Al(s) -1.90 -4.36 -0.13; Al(s) -3.01 3.32 0.02; Sc(s) -3.46 0.29 -0.11; H(l) -2.38 -6.83 2.09; H(l) -3.73 -0.49 2.00; H(l) -6.40 1.86 2.23"}}, "notes": ["Sc(acac)3* is bound differently on the clean face (Sc to 3 Al; C to 1 Sc (×2); O to 1 Al (×2); C to 1 Al and 1 Sc; C to 1 Al; O to 1 Al and 1 Sc; O to 1 Sc), so the two faces' values are of unlike states.", "In RPBE the reactant lies above the free molecule at this structure, so barriers and rates from that state mean little there."], "run_times": ["a search for a fragment's layers with the learned potential PET-MAD (224 atoms): 5,656 s on 16 vCPUs (AMD EPYC).", "anneals by molecular dynamics, and relaxations with a learned potential, and not DFT (152 atoms): 88 s on one shared H100.", "relaxations with a learned potential, and not DFT (152 atoms): 1 s on one shared H100.", "rev-vdW-DF2 relaxation of a slab in our DFT code, 4 runs (152 atoms): 91 to 899 s each on 16 vCPUs (AMD EPYC, Intel Xeon).", "rev-vdW-DF2 single point on a slab in our DFT code, with a search for lower electronic states, 4 runs (152 to 195 atoms): 67 to 509 s each on 16 vCPUs (AMD EPYC, Intel Xeon).", "a search for a fragment's poses with the learned potential PET-MAD (155 atoms): 2,924 s on 16 vCPUs (AMD EPYC).", "a search for a step's saddles with the learned potential PET-MAD, 2 runs (155 to 195 atoms): 4,273 to 10,518 s each on 16 vCPUs (AMD EPYC).", "a search for a fragment's poses among spectators with the learned potential PET-MAD (195 atoms): 2,299 s on 16 vCPUs (AMD EPYC).", "rev-vdW-DF2 search for a saddle and its ends in our DFT code, with the learned potential PET-MAD choosing the steps (195 atoms): 2,008 s on 16 vCPUs (Intel Xeon).", "r²SCAN+rVV10 single point on a slab in our DFT code, with a search for lower electronic states, 2 runs (152 to 195 atoms): 133 to 139 s each on 16 vCPUs (AMD EPYC).", "optB88-vdW single point on a slab in our DFT code, with a search for lower electronic states, 2 runs (152 to 195 atoms): 109 to 130 s each on 16 vCPUs (AMD EPYC, Intel Xeon).", "RPBE single point on a slab in our DFT code, with a search for lower electronic states, 2 runs (152 to 195 atoms): 37 to 42 s each on 16 vCPUs (AMD EPYC).", "rev-vdW-DF2 force constants of an adsorbate by finite differences in our DFT code, 8 runs (195 atoms): 789 to 2,494 s each on 16 vCPUs (AMD EPYC, Intel Xeon)."]}